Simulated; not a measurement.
{"formula": "ScPd5P", "space_group": "P4/mmm", "property": "plasma frequency and Fermi velocity", "method": {"name": "r²SCAN", "program": "The DFT code and BoltzTraP2 26.3.1", "known_error": "In our tests on 28 metals, its plasma frequencies missed the measured ones by 13% in the median and were mostly too high, most of all in the magnets Fe and FeSn, at 1.7 and 2.6 times the measured."}, "notes": ["BoltzTraP2 interpolated the bands from 450 irreducible k-points. The sums over the Fermi surface are at 300 K, without spin–orbit coupling. The plasma frequency is Drude's, unscreened. All electrons are taken to have one mean free path λ, which isn't calculated. Correlations that make electrons heavier are left out."], "structure": {"cell": {"a": 3.949, "c": 6.888}, "sites": [["Sc", "1a", 0, 0, 0], ["Pd", "1c", 0.5, 0.5, 0], ["Pd", "4i", 0, 0.5, 0.2944], ["P", "1d", 0.5, 0.5, 0.5]], "relaxed_in": "r²SCAN", "starting_structure": "a calculated one from the Alexandria database"}, "values": {"plasma_frequency_eV": 3.19, "rms_fermi_velocity_1e5_m_per_s": 4.9, "resistivity_times_mean_free_path_1e-16_ohm_m2": 27.5, "lowest_plasma_frequency_eV": 3.02, "highest_plasma_frequency_eV": 3.52, "resistivity_times_mean_free_path_along_best_axis_1e-16_ohm_m2": 26.3, "resistivity_times_mean_free_path_along_worst_axis_1e-16_ohm_m2": 28.1}, "ground_state": {"method": "r²SCAN", "program": "dft", "energy_above_hull_meV_per_atom": 0, "magnetic_order": "none"}, "notes_on_the_results": {"notes": ["The plasma frequency is 3.02 eV in the ab plane and 3.52 along c, with a root mean square of 3.19. On their own k-mesh, these sums have 0.25 states per eV and atom at the Fermi level.", "The resistivity times λ is 28.1 × 10⁻¹⁶ Ω m² in the ab plane and 26.3 along c, with a harmonic mean of 27.5."]}, "run_times": {"this_property": ["r²SCAN single point with band energies, 2 runs (7 atoms, 392 k-points): 11 s (bands at 84 k-points) and 17 s (bands at 192 k-points) on 4 vCPUs (AMD EPYC).", "r²SCAN single point with band energies, 3 runs (7 atoms, 392 k-points): from 8 s (bands at 450 k-points) to 10 s (bands at 320 k-points) on 16 vCPUs (AMD EPYC), summing to 27 s.", "BoltzTraP2, band interpolation and Boltzmann transport, 3 runs (7 atoms): from 6 s (3 bands, 84 irreducible k-points) to 8 s (3 bands, 450 irreducible k-points) on 4 vCPUs (Intel Xeon), summing to 21 s.", "Together these used 10 vCPU-minutes."]}}